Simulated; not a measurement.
{"formula": "C13H8ClF2NO", "space_group": "P-1", "property": "refractive index and optical absorption", "method": {"name": "r²SCAN+rVV10 by independent particles, moved to HSE06's gap, without excitons, local fields, phonons or spin–orbit coupling", "program": "dft", "known_error": "In our tests on three crystals of molecules or rare-gas atoms the refractive index was 6 to 9% too high, partly because their relaxed cells are denser than the measured ones."}, "notes": ["Local fields, which are strong in a molecule or a molecular ion, would lower the index most along its bonds, and can halve the birefringence, though they hardly changed a carbonate's.", "The onsets rest on HSE06's gap, which is too narrow in such crystals, and leave out excitons, which lower a real edge and so take back much of that error, or reverse it. In our two tests, that gap lay 0.3 and 0.4 eV above the measured edge of absorption.", "Coordinates of k are in the reciprocal axes of the conventional cell.", "The remaining notes are on the crystal's structure and ground state.", "In a crystal of molecules, the gap in r²SCAN+rVV10 was typically 35 to 45% narrower than by G₀W₀ in our tests."], "structure": {"cell": {"a": 5.082, "b": 8.001, "c": 13.388, "alpha": 76.56, "beta": 86.57, "gamma": 86.18}, "sites": [["C", "2i", 0.0087, 0.2528, 0.0059], ["C", "2i", 0.0294, 0.6999, 0.7963], ["C", "2i", 0.0532, 0.7781, 0.2671], ["C", "2i", 0.0901, 0.7085, 0.4523], ["C", "2i", 0.1187, 0.1749, 0.5372], ["C", "2i", 0.1493, 0.765, 0.1614], ["C", "2i", 0.1598, 0.107, 0.7217], ["C", "2i", 0.1763, 0.686, 0.3555], ["C", "2i", 0.1886, 0.2079, 0.1736], ["C", "2i", 0.2084, 0.6542, 0.9615], ["C", "2i", 0.2068, 0.1841, 0.0739], ["C", "2i", 0.2283, 0.6301, 0.8619], ["C", "2i", 0.239, 0.0848, 0.6251], ["H", "2i", 0.1866, 0.6339, 0.5194], ["H", "2i", 0.1866, 0.1552, 0.4626], ["H", "2i", 0.2356, 0.2328, 0.8756], ["H", "2i", 0.2588, 0.0319, 0.7883], ["H", "2i", 0.3379, 0.1541, 0.2281], ["H", "2i", 0.3591, 0.5991, 0.0147], ["H", "2i", 0.3763, 0.1133, 0.048], ["H", "2i", 0.3939, 0.5564, 0.8357], ["O", "2i", 0.3863, 0.7603, 0.1358], ["N", "2i", 0.0448, 0.2359, 0.9035], ["Cl", "2i", 0.4323, 0.5339, 0.3492], ["F", "2i", 0.0511, 0.6798, 0.6985], ["F", "2i", 0.4409, 0.9695, 0.6169]], "relaxed_in": "r²SCAN+rVV10", "starting_structure": "a measured one from the Crystallography Open Database"}, "values": {"refractive_index_at_long_wavelengths": 1.81, "electronic_permittivity": 3.29, "refractive_index_at_589_nm": 1.87, "refractive_index_at_589_nm_by_polarisation": {"at 35° from b": 1.54, "at 34° from a": 1.99, "at 5° from c": 2.04}, "birefringence_at_long_wavelengths": 0.433, "birefringence_at_589_nm": 0.498, "abbe_number": 19, "onset_of_direct_absorption_at_1_per_μm_eV": 3.95, "onset_above_band_gap_eV": 0.15, "onset_of_direct_absorption_at_10_per_μm_eV": 4.16, "direct_absorption_at_589_nm_per_μm": 0, "efficiency_of_an_ideal_solar_cell_0.5_μm_thick_by_direct_absorption_percent": 0.1}, "ground_state": {"method": "r²SCAN+rVV10", "program": "dft", "energy_above_hull_meV_per_atom": 300, "magnetic_order": "none"}, "notes_on_the_results": {"notes": ["Every transition is moved up by 0.78 eV, which makes the least direct gap 3.81 eV, as in HSE06. That is also its band gap, to within 0.02 eV.", "The transition across r²SCAN+rVV10's least direct gap, at the zone-boundary point k = (0, 0.5, 0), is forbidden or nearly so: its Kane energy 2|p|²/m is under 0.01 eV. The first transition at that point whose mean Kane energy is 1 eV or more lies 0.45 eV higher.", "Some polarisation reaches 1 per μm at 3.89 eV, and at 4.48 eV all of them do, a spread of 0.58 eV. The first polarisation lies at 16° from c and the last at 26° from a, 88° apart.", "Up to 11 eV, the mean ε₂, smoothed by 0.1 eV, has peaks of 2.6 at 4.4 eV and 4.3 at 6.0 eV.", "The remaining notes are on the crystal's structure and ground state.", "Its volume ends 9% smaller and its cell's b ends 8% shorter than in the measured structure from which it began. The calculation leaves out thermal and zero-point expansion."]}, "run_times": {"this_property": ["HSE06 single point with band energies (52 atoms, 12 k-points, bands at 5 k-points): 31 s on 16 vCPUs (Intel Xeon).", "r²SCAN+rVV10 single point with independent-particle optics (52 atoms, 36 k-points, 18-point k-mesh for the optics, 219 bands, k·p interpolation between the k-points): 47 s on 16 vCPUs (Intel Xeon).", "r²SCAN+rVV10 single point with independent-particle optics (52 atoms, 36 k-points, 1 k-point for the optics, 74 empty bands): 44 s on 16 vCPUs (Intel Xeon).", "Together these used 33 vCPU-minutes."]}}